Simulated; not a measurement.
{"formula": "Li5MoBr8", "space_group": "Cmmm", "property": "altermagnetism and spin splitting", "method": {"name": "r²SCAN+U (U = 2.7 eV on Mo)", "program": "dft", "known_error": "Its classing of a given order agreed with a second analysis for all 137 antiferromagnets in our tests, so it is as sure as the calculated order and structure."}, "notes": ["These values belong to the calculated collinear order, which may well not be the real one, and another order would have others.", "In the calculated order, spins are opposed in half of the Mo–Mo pairs at 6.72 Å and in all at 7.79 Å. The real crystal's pattern can be another.", "The remaining notes are on the crystal's structure and ground state.", "The gap in r²SCAN+U may be too narrow, but a U on Mo or W can also open a gap in a crystal that is really a metal.", "r²SCAN+U can choose the wrong magnetic order, or give one to a crystal that really has none."], "caution": "The crystal's structure or ground state is in some doubt; see the notes after the results.", "structure": {"cell": {"a": 7.788, "b": 10.944, "c": 7.785}, "sites": [["Li", "2a", 0, 0, 0], ["Li", "8m", 0.25, 0.25, 0.2311], ["Mo", "2d", 0, 0, 0.5], ["Br", "4i", 0, 0.2483, 0], ["Br", "4j", 0, 0.2406, 0.5], ["Br", "8o", 0.2382, 0, 0.2603]], "relaxed_in": "r²SCAN+U (U = 2.7 eV on Mo)", "starting_structure": "a calculated one, made by putting other elements into a structure from the Materials Project or the Crystallography Open Database and relaxing it with the learned potential PET-OMat"}, "values": {"is_altermagnet": false, "largest_spin_moment_within_a_sphere_μB": 2.34}, "ground_state": {"method": "r²SCAN+U", "program": "dft", "energy_above_hull_meV_per_atom": 0, "magnetic_order": "antiferromagnetic", "kind_of_order_is_decided_in_this_method": false}, "notes_on_the_results": {"notes": ["It isn't an altermagnet, since a translation takes one spin's atoms to the other's, which makes the two spins' bands the same at every k-point. None of the orders that were searched is one.", "The remaining notes are on the crystal's structure and ground state.", "The magnetic order is undecided, since the lowest states are too close to rank with confidence.", "The gap depends on the order: in r²SCAN+U and on the same k-points, another state, with a net moment of 3.0 μB per formula unit, has a gap that is 0.28 eV narrower."]}}